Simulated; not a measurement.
{"formula": "Nb5Se2S2", "space_group": "C2/m", "property": "electric field gradients and quadrupole couplings", "method": {"name": "r²SCAN", "program": "dft", "known_error": "In our tests on 74 crystals, 83 quadrupole couplings of various elements lay typically 10% from the measured ones, and within 25% four times in five, though small ones can be far off."}, "notes": ["The gradients are for atoms at rest. Vzz is the tensor's principal value of largest size. A coupling is the size of eQVzz/h, for the isotope's tabulated quadrupole moment Q (Stone, IAEA, INDC(NDS)-0833, 2021). A site's number counts its element's sites in the structure's order."], "caution": "Some of these results are doubtful; see the notes after them.", "structure": {"cell": {"a": 13.728, "b": 3.395, "c": 9.516, "beta": 132.95}, "sites": [["Nb", "2a", 0, 0, 0], ["Nb", "4i", 0.3056, 0, 0.6796], ["Nb", "4i", 0.3716, 0, 0.0733], ["Se", "4i", 0.0561, 0, 0.3492], ["S", "4i", 0.2634, 0, 0.2014]], "relaxed_in": "r²SCAN", "starting_structure": "a calculated one from the Materials Project"}, "values": {"sites": {"Nb1": {"Vzz_1e21_V_per_m2": -14.0, "asymmetry": 0.11, "Vzz_axis": "along b", "isotope": "93Nb", "quadrupole_coupling_size_MHz": 108, "highest_NQR_line_MHz": 18.0}, "Nb2": {"Vzz_1e21_V_per_m2": -6.82, "asymmetry": 0.17, "Vzz_axis": "at 70° to its shortest bond (to S)", "isotope": "93Nb", "quadrupole_coupling_size_MHz": 52.8, "highest_NQR_line_MHz": 8.77}, "Nb3": {"Vzz_1e21_V_per_m2": -7.96, "asymmetry": 0.29, "Vzz_axis": "at 14° to its shortest bond (to S)", "isotope": "93Nb", "quadrupole_coupling_size_MHz": 61.6, "highest_NQR_line_MHz": 10.2}, "Se": {"Vzz_1e21_V_per_m2": 5.51, "asymmetry": 0.74}, "S": {"Vzz_1e21_V_per_m2": 1.46, "asymmetry": 0.29, "isotope": "33S", "quadrupole_coupling_size_MHz": 2.45, "highest_NQR_line_MHz": 1.24}}}, "ground_state": {"method": "r²SCAN", "program": "dft", "energy_above_hull_meV_per_atom": 17, "magnetic_order": "none"}, "notes_on_the_results": {"notes": ["By Löwdin's projections, Nb1's d orbitals hold 4.38 electrons, and dxy + dx²−y² − (dxz + dyz)/2 − dz² is −0.19, with z along the axis of Vzz; Nb2's d orbitals hold 4.41 electrons, and dxy + dx²−y² − (dxz + dyz)/2 − dz² is −0.20, with z along the axis of Vzz; Nb3's d orbitals hold 4.41 electrons, and dxy + dx²−y² − (dxz + dyz)/2 − dz² is −0.21, with z along the axis of Vzz. These counts move charge from anions to cations, so they compare only between sites with like neighbours, and to about 0.03 electron. A positive imbalance makes Vzz more positive, but uneven p orbitals, which aren't counted, often outweigh it.", "At Se and S, a coarser mesh of k-points may change the gradient by up to a quarter, or by 0.04 × 10²¹ V/m² where it is small."]}, "run_times": {"this_property": ["r²SCAN single point with electric field gradients, 2 runs (9 atoms): 24 s (1,344 k-points) and 26 s (2,304 k-points) on 16 vCPUs (AMD EPYC).", "r²SCAN single point (9 atoms, 576 k-points): 12 s on 16 vCPUs (AMD EPYC).", "Together these used 17 vCPU-minutes."]}}